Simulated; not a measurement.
{"formula": "AuZnGa", "space_group": "F-43m", "property": "relaxed structure and formation energy", "method": {"name": "r²SCAN", "program": "our DFT code", "known_error": "On alloys and other crystals with few anions or none in our tests, it missed measured formation enthalpies by 0.05 eV per atom and volumes by 1.5% on average. Its competing phases and elements may have used one too. Put on one zero, their energies agreed within 0.13 meV per atom in nine of ten, but about one magnetic run in fifty ended in another state."}, "notes": ["A learned potential took the relaxation's first steps, and DFT finished it. No distortion of lower symmetry was looked for, except any that an order of spins or orbitals brings, so the crystal may be unstable against one.", "The values with spin–orbit coupling rest on a further run, with no atom moved. All the others leave it out. In our tests on six compounds, our DFT code and VASP differed by 0.01 eV per atom on average in the coupling's effect on the formation energy.", "The hull is built from a list of measured and predicted phases of these elements, in the same method. Most of those were relaxed by a learned potential and then loosely by DFT, which in a few left the potential's cell as it was.", "In our tests the cohesive energies of 22 transition metals missed by 0.4 eV per atom on average, and a compound carries its elements' errors in proportion.", "The states at the Fermi level are averaged over about 0.1 eV.", "The formation energy is relative to fcc Au, hcp Zn and α-Ga."], "structure": {"cell": {"a": 6.039}, "sites": [["Au", "4a", 0, 0, 0], ["Zn", "4c", 0.25, 0.25, 0.25], ["Ga", "4d", 0.75, 0.75, 0.75]], "relaxed_in": "r²SCAN", "before_relaxation": {"source": "a calculated one from the Open Quantum Materials Database", "space_group": "F-43m", "cell": {"a": 6.119}, "sites": [["Au", "4a", 0, 0, 0], ["Zn", "4c", 0.25, 0.25, 0.25], ["Ga", "4d", 0.75, 0.75, 0.75]]}}, "values": {"formation_energy_eV_per_atom": -0.212, "energy_above_hull_meV_per_atom": 0, "cohesive_energy_eV_per_atom": 2.79, "band_gap_eV": 0.0, "states_at_fermi_level_per_eV_per_atom": 0.32, "unenhanced_sommerfeld_coefficient_mJ_per_K2_per_mol_of_atoms": 0.76, "density_g_per_cm3": 10.02, "volume_Å3_per_atom": 18.35, "magnetic_order": "none", "formation_energy_with_spin_orbit_eV_per_atom": -0.236, "band_gap_with_spin_orbit_eV": 0.0, "states_at_fermi_level_with_spin_orbit_per_eV_per_atom": 0.33, "dimensions_of_bonding": 3, "is_polar": false, "nearest_neighbours_Å": {"Au–Ga": 2.61, "Au–Zn": 2.61}, "neighbours": {"Au": "4 Ga at 2.61 Å and 4 Zn at 2.61 Å", "Zn": "4 Au at 2.61 Å and 6 Ga at 3.02 Å", "Ga": "4 Au at 2.61 Å and 6 Zn at 3.02 Å"}, "lowest_mixture_of_other_formulas": [{"formula": "AuGa2", "space_group": "Fm-3m", "share_of_atoms": 0.5, "formation_energy_eV_per_atom": -0.225, "structure_is_from": "the Materials Project"}, {"formula": "Au2Zn3", "space_group": "Cmcm", "share_of_atoms": 0.278, "formation_energy_eV_per_atom": -0.211, "structure_is_from": "Alexandria"}, {"formula": "AuZn3", "space_group": "Pm-3n", "share_of_atoms": 0.222, "formation_energy_eV_per_atom": -0.18, "structure_is_from": "the Materials Project"}], "energy_above_that_mixture_meV_per_atom": -1}, "notes_on_the_results": {"notes": ["Another structure of this formula, one built by analogy with a form of MgAuGa, in space group P-62m, lies 86 meV per atom above the crystal.", "The relaxed crystal is itself among the listed phases, one from OQMD.", "No lower state came from starting with parallel spins."]}, "run_times": {"relaxation_and_ground_state": ["The learned potential PET-MAD, first guess at the structure, which DFT may not use (3 atoms): 11 s on 4 vCPUs (AMD EPYC).", "Our DFT code, r²SCAN single point, 4 runs (3 atoms): from 5 s (8×8×8 k-mesh, spin-polarised, light settings) to 7 s (8×8×8 k-mesh, light settings) on 4 vCPUs (AMD EPYC), summing to 26 s.", "Our DFT code, r²SCAN relaxation, 2 runs (3 atoms, 4 steps): 7 s (9×9×9 k-mesh) and 11 s (16×16×16 k-mesh) on 4 vCPUs (AMD EPYC).", "Our DFT code, r²SCAN single point with band energies (3 atoms, 9×9×9 k-mesh, bands at 132 k-points): 8 s on 4 vCPUs (AMD EPYC).", "Our DFT code, r²SCAN single point with density of states (3 atoms, 14×14×14 k-mesh): 11 s on 4 vCPUs (AMD EPYC).", "Our DFT code, r²SCAN+SOC single point with density of states (3 atoms, 14×14×14 k-mesh): 10 s on 16 vCPUs (AMD EPYC).", "Together these used 7.6 vCPU-minutes."]}}